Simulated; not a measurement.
{"formula": "ScPO4·2H2O", "space_group": "P2_1/c", "property": "electronic permittivity and Born charges", "method": {"name": "HSE06 perturbation theory, with the ions held, on the structure from r²SCAN", "program": "dft", "known_error": "In our tests of HSE06 on 19 crystals without moments, the electronic permittivity was typically 2% from the measured one, and at worst 35% too low, but no tested crystal was molecular or hydrogen-bonded."}, "notes": ["The indices and the reflectance, at normal incidence, hold well below the gap and above the vibrations, and the polarisability is by Clausius and Mossotti's relation. A single permittivity is a mean over directions, and the single index and the reflectance follow from the mean electronic permittivity. The principal indices are listed lowest first, and the birefringence is their spread.", "Tensors have x along a and y in the plane of a and b, and a Born tensor is that of the atom at its site's listed position, with a row for each direction of the field. An element's sites are numbered in the structure's order.", "The structure's stability wasn't tested in HSE06.", "The remaining notes are on the crystal's structure and ground state.", "The gap in r²SCAN is typically 20 to 30% too narrow, by our tests."], "values": {"electronic_permittivity": 2.51, "refractive_index": 1.58, "principal_refractive_indices": [1.564, 1.588, 1.6], "birefringence": 0.036, "reflectance_below_the_gap": 0.051, "electronic_polarisability_Å3_per_formula_unit": 9.93, "electronic_permittivity_tensor": [[2.56, 0, 0.01], [0, 2.52, 0], [0.01, 0, 2.45]], "born_charges_e": [{"site": "Sc", "mean": 3.82, "tensor": [[3.78, -0.15, 0.01], [-0.16, 3.95, 0.36], [0.19, 0.23, 3.73]]}, {"site": "H1", "mean": 0.65, "tensor": [[0.58, -0.39, 0], [-0.47, 1.09, -0.06], [0.01, -0.04, 0.29]]}, {"site": "H2", "mean": 0.58, "tensor": [[0.47, -0.08, -0.2], [-0.08, 0.35, 0.04], [-0.34, 0.06, 0.93]]}, {"site": "H3", "mean": 0.65, "tensor": [[1.25, -0.09, 0.18], [-0.23, 0.37, -0.06], [0.09, -0.02, 0.34]]}, {"site": "H4", "mean": 0.59, "tensor": [[0.84, -0.35, 0.03], [-0.36, 0.53, 0.02], [0.1, 0.01, 0.39]]}, {"site": "P", "mean": 3.83, "tensor": [[3.78, 0.15, 0.03], [-0.04, 3.86, 0.42], [-0.08, -0.19, 3.85]]}, {"site": "O1", "mean": -1.95, "tensor": [[-2.6, 0.64, 0.58], [0.54, -1.93, -0.36], [0.57, -0.31, -1.31]]}, {"site": "O2", "mean": -1.91, "tensor": [[-1.28, -0.26, -0.03], [-0.2, -1.27, 0.23], [-0.1, 0.29, -3.19]]}, {"site": "O3", "mean": -1.26, "tensor": [[-1.69, 0.05, -0.02], [0.2, -1.39, -0.06], [0, -0.04, -0.69]]}, {"site": "O4", "mean": -1.92, "tensor": [[-1.62, -0.2, -0.05], [-0.25, -3.09, 0.05], [0.01, 0.15, -1.04]]}, {"site": "O5", "mean": -1.14, "tensor": [[-1.06, -0.1, -0.04], [-0.13, -0.78, -0.05], [0.09, 0.07, -1.58]]}, {"site": "O6", "mean": -1.95, "tensor": [[-2.45, 0.91, -0.5], [0.87, -1.68, 0.41], [-0.52, 0.32, -1.73]]}]}, "measured": ["Measured: refractive index 1.59 (kolbeckite, at 589 nm)."], "structure": {"cell": {"a": 5.423, "b": 10.295, "c": 10.239, "beta": 119.6}, "sites": [["Sc", "4e", 0.1201, 0.1733, 0.2047], ["H", "4e", 0.0959, 0.0435, 0.7543], ["H", "4e", 0.3607, 0.1616, 0.5248], ["H", "4e", 0.3599, 0.5454, 0.2899], ["H", "4e", 0.412, 0.6897, 0.0226], ["P", "4e", 0.269, 0.6457, 0.6792], ["O", "4e", 0.0783, 0.6777, 0.747], ["O", "4e", 0.1454, 0.7046, 0.5212], ["O", "4e", 0.1601, 0.5475, 0.2639], ["O", "4e", 0.2935, 0.497, 0.6735], ["O", "4e", 0.4023, 0.1495, 0.4432], ["O", "4e", 0.4347, 0.2046, 0.7188]], "relaxed_in": "r²SCAN", "starting_structure": "a measured one from the Crystallography Open Database"}, "ground_state": {"method": "r²SCAN", "program": "dft", "energy_above_hull_meV_per_atom": 3, "magnetic_order": "none"}, "run_times": {"this_property": ["HSE06 single point (48 atoms, 6 k-points): 30 s on 16 vCPUs (Intel Xeon).", "HSE06 DFPT permittivity and Born charges with their ground state (48 atoms, 6 k-points, further k-points of its own for the field's response): 1.8 min on 16 vCPUs (Intel Xeon).", "Together these used 37 vCPU-minutes."]}}